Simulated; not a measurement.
{"formula": "RbCuZrS3", "space_group": "Cmcm", "property": "relaxed structure and ground state", "method": {"name": "LDA", "program": "dft", "in_general": "The crystal is relaxed with density functional theory in a plane-wave PAW code, using LDA, the local density approximation, with spin. DFT starts from a learned potential's guess (PET-MAD or PET-OMat) where that lies near the starting structure, and from the starting structure too where the guess goes far. A few collinear magnetic orders are tried wherever a moment survives, and the relaxation keeps the starting symmetry unless such an order lowers it. All this is at 0 K, for perfectly ordered crystals, without zero-point energy, spin–orbit coupling, a Hubbard U or long-range dispersion forces.", "caveats": ["Its PAW files were made for PBE, and in tests two programs' LDA formation energies typically differed by 0.01 eV per atom, and by 0.02 in oxides."]}, "values": {"volume_Å3_per_atom": 20.98, "density_g_per_cm3": 4.44, "formation_energy_eV_per_atom": -1.374, "band_gap_eV": 0.46, "least_direct_gap_eV": 0.46, "magnetic_order": "none"}, "structure": {"cell": {"a": 3.679, "b": 14.241, "c": 9.61}, "sites": [["Rb", "4c", 0, 0.2565, 0.25], ["Cu", "4c", 0, 0.5336, 0.25], ["Zr", "4a", 0, 0, 0], ["S", "4c", 0, 0.9386, 0.25], ["S", "8f", 0, 0.3806, 0.554]], "relaxed_in": "LDA", "starting_structure": "a calculated one from the Alexandria database", "before_relaxation": {"space_group": "Cmcm", "cell": {"a": 3.785, "b": 14.941, "c": 9.861}, "sites": [["Rb", "4c", 0, 0.2562, 0.25], ["Cu", "4c", 0, 0.5328, 0.25], ["Zr", "4a", 0, 0, 0], ["S", "4c", 0, 0.94, 0.25], ["S", "8f", 0, 0.385, 0.5535]]}}, "notes_on_the_results": {"notes": ["Relaxed RbCuZrS₃: space group Cmcm, 12 atoms in the primitive cell, 20.98 Å³ per atom, 4.44 g/cm³", "Neighbours: Rb has 8 S (2 at 3.18, 4 at 3.28 and 2 at 3.41 Å). Cu has 4 S (2 at 2.25 and 2 at 2.28 Å) and 4 Zr at 3.06 Å [CuS₄ tetrahedron, angles 107 to 114°]. Zr has 6 S at 2.56 Å and 4 Cu at 3.06 Å [ZrS₆ octahedron]. S1 has 2 Cu at 2.28 Å (107° apart), 2 Zr at 2.56 Å and 2 Rb at 3.18 Å. S2 has 1 Cu at 2.25 Å, 2 Zr at 2.56 Å and 3 Rb (2 at 3.28 and 1 at 3.41 Å). The shortest Rb–Cu distance is 3.67 Å, Rb–Rb 3.68 Å, Cu–Cu 3.68 Å and Zr–Zr 3.68 Å.", "Formation energy: −1.374 eV per atom, from bcc Rb (space group Im-3m), fcc Cu (space group Fm-3m), ω-Zr (space group P6/mmm; LDA puts this form 15 meV per atom lower than hcp Zr) and orthorhombic S₈ (space group Fddd).", "Magnetism: no moments survive from a start with parallel spins.", "Band gap (LDA): 0.46 eV, direct, at Γ."]}, "run_times": {"this_calculation": ["The learned potential PET-MAD, first guess at the structure, which DFT may not use (12 atoms): 14 s on 4 vCPUs (Intel Xeon).", "LDA single point, 3 runs (12 atoms): from 6 s (144 k-points) to 9 s (192 k-points) on 4 vCPUs (AMD EPYC), summing to 22 s.", "LDA relaxation (12 atoms, 80 k-points, 6 steps): 12 s on 4 vCPUs (AMD EPYC).", "LDA single point with band energies (12 atoms, 120 k-points, bands at 118 k-points): 6 s on 16 vCPUs (AMD EPYC).", "LDA single point with band energies (12 atoms, 120 k-points, bands at 4 k-points): 6 s on 4 vCPUs (AMD EPYC).", "Together these used 5.2 vCPU-minutes."]}}